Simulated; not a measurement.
{"formula": "Ti2ON2", "space_group": "P1", "property": "refractive index and optical absorption", "method": {"name": "r²SCAN by independent particles, moved to HSE06's gap, without excitons, local fields, phonons or spin–orbit coupling", "program": "dft", "known_error": "In our tests on 54 crystals with direct gaps over 1.2 eV, it missed the refractive index measured below the gap by 3% on average, while Abbe numbers were about a quarter too high, and absorption near the edge was often only half the measured."}, "notes": ["The onsets share the error of HSE06's gap. In our tests on 25 oxides of early transition metals to which it gave 2 to 4 eV, HSE06 missed the measured gap, mostly an edge of absorption, by 0.4 eV on average, and was usually too wide.", "The remaining notes are on the crystal's structure and ground state.", "The gap in r²SCAN is typically 20 to 30% too narrow, by our tests."], "caution": "Some of these results are doubtful; see the notes after them.", "values": {"refractive_index_at_long_wavelengths": 3.01, "electronic_permittivity": 9.07, "refractive_index_at_589_nm": 3.37, "refractive_index_at_589_nm_by_polarisation": {"at 38° from c": 3.3, "at 52° from c": 3.38, "at 28° from b": 3.42}, "birefringence_at_long_wavelengths": 0.067, "birefringence_at_589_nm": 0.122, "abbe_number": null, "onset_of_direct_absorption_at_1_per_μm_eV": 2.31, "onset_above_band_gap_eV": 0.28, "onset_of_direct_absorption_at_10_per_μm_eV": 2.91, "direct_absorption_at_589_nm_per_μm": 0.3, "efficiency_of_an_ideal_solar_cell_0.5_μm_thick_by_direct_absorption_percent": 15.1}, "structure": {"cell": {"a": 8.163, "b": 8.16, "c": 8.164, "alpha": 109.48, "beta": 109.38, "gamma": 109.48}, "sites": [["Ti", "1a", 0, 0, 0], ["Ti", "1a", 0.0029, 0.5014, 0.4905], ["Ti", "1a", 0.0458, 0.8, 0.3292], ["Ti", "1a", 0.2162, 0.749, 0.0473], ["Ti", "1a", 0.2501, 0.5346, 0.2807], ["Ti", "1a", 0.2568, 0.0363, 0.7674], ["Ti", "1a", 0.289, 0.3364, 0.5286], ["Ti", "1a", 0.4625, 0.2825, 0.2281], ["Ti", "1a", 0.5016, 0.5753, 0.0639], ["Ti", "1a", 0.5055, 0.0802, 0.5754], ["Ti", "1a", 0.5449, 0.7891, 0.8224], ["Ti", "1a", 0.7057, 0.2402, 0.0259], ["Ti", "1a", 0.7513, 0.5372, 0.7935], ["Ti", "1a", 0.7653, 0.0527, 0.2964], ["Ti", "1a", 0.7907, 0.8293, 0.5219], ["Ti", "1a", 0.9626, 0.2914, 0.7444], ["O", "1a", 0.0227, 0.0837, 0.7922], ["O", "1a", 0.2661, -0.0004, 0.0188], ["O", "1a", 0.4721, 0.8138, 0.0403], ["O", "1a", 0.5289, 0.3085, 0.5094], ["O", "1a", 0.5287, 0.5813, 0.3365], ["O", "1a", 0.7401, 0.7625, 0.7272], ["O", "1a", 0.9803, 0.4957, 0.2324], ["O", "1a", 0.9812, 0.5431, 0.7361], ["N", "1a", 0.0183, 0.7648, 0.5567], ["N", "1a", 0.028, 0.2658, 0.518], ["N", "1a", 0.2068, 0.2648, 0.2406], ["N", "1a", 0.213, 0.4903, 0.0058], ["N", "1a", 0.2429, 0.0795, 0.5471], ["N", "1a", 0.2921, 0.5911, 0.5544], ["N", "1a", 0.3017, 0.8137, 0.3179], ["N", "1a", 0.4776, 0.9911, 0.7707], ["N", "1a", 0.483, 0.3134, 0.0091], ["N", "1a", 0.5215, 0.5344, 0.8228], ["N", "1a", 0.7058, 0.0287, 0.5096], ["N", "1a", 0.7123, 0.2758, 0.2925], ["N", "1a", 0.7642, 0.3199, 0.8344], ["N", "1a", 0.7863, 0.7991, 0.2686], ["N", "1a", 0.7993, 0.045, 0.052], ["N", "1a", 0.9778, 0.7759, 0.0514]], "relaxed_in": "r²SCAN", "starting_structure": "a calculated one from the Materials Project"}, "ground_state": {"method": "r²SCAN", "program": "dft", "energy_above_hull_meV_per_atom": 66, "magnetic_order": "none"}, "notes_on_the_results": {"notes": ["Every transition is moved up by 0.74 eV, which makes the least direct gap 2.03 eV, as in HSE06. That is also its band gap.", "The transition across r²SCAN's least direct gap, at Γ, is weak: its Kane energy 2|p|²/m is 0.03 eV, as a mean over polarisations. The first transition at that point whose mean Kane energy is 1 eV or more lies 1.05 eV higher.", "Some polarisation reaches 1 per μm at 2.18 eV, and at 2.63 eV all of them do, a spread of 0.44 eV. The first polarisation lies at 26° from b and the last at 44° from a, 77° apart.", "Up to 9 eV, the mean ε₂, smoothed by 0.1 eV, has peaks of 12 at 4.0 eV and 8.9 at 7.7 eV.", "Light of 589 nm lies above the direct gap, so the index there is the real part of a complex one, which we haven't tested and which can change fast with the wavelength. The mean index rises by 0.3442 from 656 to 486 nm, for an Abbe number of 6.9, which doesn't count, since the crystal absorbs at or near those wavelengths.", "Sunlight (AM1.5G) offers 13.9 mA/cm² above the band gap of 2.03 eV, of which a film 500 nm thick on a mirror, with no reflection at its front, absorbs 9.5. With only the radiative loss of a perfect absorber with that gap, a film's efficiency would be 15.1%.", "The remaining notes are on the crystal's structure and ground state.", "Another structure of this formula, one from the Materials Project in space group P1 too but with its atoms arranged differently, lies 7 meV per atom below the crystal."]}, "run_times": {"this_property": ["HSE06 single point with band energies (40 atoms, 48 k-points, bands at 6 k-points): 94 s on 32 vCPUs (Intel Xeon).", "r²SCAN single point with independent-particle optics (40 atoms, 48 k-points, 340 bands, k·p interpolation between the k-points): 3.6 min on 16 vCPUs (Intel Xeon).", "r²SCAN single point with independent-particle optics (40 atoms, 48 k-points, 1 k-point for the optics, 129 empty bands): 57 s on 16 vCPUs (Intel Xeon).", "Together these used 2.1 vCPU-hours."]}}